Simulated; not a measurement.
{"formula": "Na2HgF6", "space_group": "Pnnm", "property": "effective masses", "method": {"name": "r²SCAN without spin–orbit coupling or phonons, as the bare bands' conductivity masses, averaged over each edge's carriers at 300 K", "program": "The DFT code and BoltzTraP2 26.3.1"}, "notes": ["A carrier's mass is the harmonic mean over directions.", "The distance to the next band is the least at one k-point, among the states within 0.1 eV of the edge.", "A density-of-states mass is that of one band with both spins which would hold as many carriers.", "Spin–orbit coupling on its heavy atoms can change the masses markedly.", "The moments are held in their order, which a real crystal may have lost at 300 K. Another order, even of nearly the same energy, can halve or double a heavy mass.", "Values are capped at 50 mₑ. A heavier mass is only rough, and the interpolation's noise can make it far too light.", "Coordinates of k are in the reciprocal axes of the conventional cell.", "The remaining notes are on the crystal's structure and ground state.", "The gap of a halide in r²SCAN is typically 25 to 35% too narrow, by our tests.", "r²SCAN can choose the wrong magnetic order, or give one to a crystal that really has none."], "caution": "Some of these results are doubtful; see the notes after them.", "structure": {"cell": {"a": 5.166, "b": 5.854, "c": 9.423}, "sites": [["Na", "4e", 0, 0, 0.1886], ["Hg", "2c", 0, 0.5, 0], ["F", "4g", 0.2005, 0.1925, 0], ["F", "8h", 0.2161, 0.6568, 0.1585]], "relaxed_in": "r²SCAN", "starting_structure": "a calculated one from the Alexandria database"}, "values": {"electron_mass_mₑ": "over 50", "electron_masses_by_direction_mₑ": {"along c": 47, "along a": "over 50", "along b": "over 50"}, "electron_density_of_states_mass_mₑ": 27, "effective_density_of_conduction_states_at_300_K_per_cm3": 3.6e+21, "conduction_bottom_at": "zone-boundary point k = (0.5, 0, 0.5)", "distance_to_the_next_conduction_band_of_its_spin_eV": 0.0, "distance_to_the_conduction_bottom_of_the_other_spin_eV": 4.21, "hole_mass_mₑ": 41, "hole_masses_by_direction_mₑ": {"along b": 21, "along a": 46, "along c": "over 50"}, "hole_density_of_states_mass_mₑ": 22, "effective_density_of_valence_states_at_300_K_per_cm3": 2.5e+21, "valence_top_at": "zone-boundary point k = (0.5, 0, 0.5)", "distance_to_the_next_valence_band_of_its_spin_eV": 0.0, "distance_to_the_valence_top_of_the_other_spin_eV": 0.75}, "ground_state": {"method": "r²SCAN", "program": "dft", "energy_above_hull_meV_per_atom": 20, "magnetic_order": "ferromagnetic"}, "notes_on_the_results": {"notes": ["Electrons, whose edge lies at the zone-boundary point k = (0.5, 0, 0.5): 47.3 mₑ along c, 130 along a and 130 along b, with a harmonic mean of 81. Their density-of-states mass, that of one band with both spins which would hold as many carriers as all their valleys do, is 27.3 mₑ. Two bands of one spin meet at the edge, to within 5 meV. The other spin's edge lies about 4.21 eV higher.", "Holes, whose edge lies at the zone-boundary point k = (0.5, 0, 0.5): 21.1 mₑ along b, 45.8 along a and 250 along c, with a harmonic mean of 41.0. Their density-of-states mass, that of one band with both spins which would hold as many carriers as all their valleys do, is 21.6 mₑ. Two bands of one spin meet at the edge, to within 5 meV. The other spin's edge lies about 0.75 eV lower.", "The gap of these bands, 1.25 eV, is well under HSE06's, 2.60, so their edges may be other states than the real ones, or have other shapes."], "on_the_method": {"known_error": "We have no test on magnets or on bands as narrow as its electrons' and holes', whose masses depend strongly on the functional, and whose real carriers often hop as small polarons."}}, "run_times": {"this_property": ["r²SCAN single point with band energies, 5 runs (18 atoms, 144 k-points, spin-polarised): from 21 s (bands at 42 k-points) to 48 s (bands at 320 k-points) on 16 vCPUs (Intel Xeon), summing to 2.6 min.", "BoltzTraP2, band interpolation and Boltzmann transport (18 atoms, 8 bands, 125 irreducible k-points): 6 s on 4 vCPUs (AMD EPYC).", "Together these used 41 vCPU-minutes."]}}